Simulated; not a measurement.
{"formula": "Zn3GaB6PO12", "space_group": "R3m", "property": "Bader charges", "method": {"name": "r²SCAN, with Bader's analysis of the density", "program": "our DFT code", "known_error": "In our tests on over 100 crystals, our DFT code's and VASP's mean charges of an element differed by 0.01 e in the median, and by about 0.3 e at most, in perchlorates, where our DFT code's match a calculation with all the electrons."}, "notes": ["A Bader charge is not an oxidation state: in a salt it's usually smaller, and in an alloy it also counts how the atoms share the space.", "Our own script averages the atoms' charges, and gives any maximum of the density on a bond between two like atoms of a non-metal or metalloid to those atoms.", "The remaining notes are on the crystal's structure and ground state.", "The gap in r²SCAN is typically 20 to 30% too narrow, by our tests."], "structure": {"cell": {"a": 10.799, "c": 6.58}, "sites": [["Zn", "9b", 0.1115, 0.8885, 0], ["Ga", "3a", 0, 0, 0.4594], ["B", "18c", 0.0835, 0.4147, 0.2781], ["P", "3a", 0, 0, 0.1196], ["O", "9b", 0.0917, 0.9083, 0.5885], ["O", "9b", 0.1906, 0.8094, 0.1999], ["O", "18c", 0.0501, 0.3821, 0.494]], "relaxed_in": "r²SCAN", "starting_structure": "a calculated one from the Materials Project"}, "values": {"mean_charges_e": {"Zn": 1.15, "Ga": 1.64, "B": 2.45, "P": -0.89, "O": -1.57}, "mean_basin_volumes_Å3": {"Zn": 11.1, "Ga": 10.1, "B": 1.2, "P": 25.8, "O": 12.1}}, "ground_state": {"method": "r²SCAN", "program": "our DFT code", "energy_above_hull_meV_per_atom": 0, "magnetic_order": "none"}, "run_times": {"this_property": ["Our DFT code, r²SCAN single point with Bader charges (23 atoms, 6×6×6 k-mesh): 55 s on 4 vCPUs (AMD EPYC)."]}}